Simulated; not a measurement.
{"formula": "Sr2NiCoO6", "space_group": "I4/mmm", "property": "magnetic ground state among collinear orders", "method": {"name": "r²SCAN+U (U = 2.4 eV on Ni and 2.3 eV on Co)", "program": "dft", "known_error": "On oxides and halides with a U in our tests, it told rightly whether a magnet has a net moment or is an antiferromagnet in 158 of 184, missed measured ordered moments by 0.3 μB on average, and gave an order to 10 of 11 that really have none. Its competing phases and elements may have used any of our builds. Put on one zero, their energies agreed within 0.13 meV per atom in nine of ten, but about one magnetic run in fifty ended in another state."}, "notes": ["The moments are spins alone, and a site's is that within a sphere whose radius is about 0.4 of its atom's shortest bond.", "A label such as O1 counts that element's sites, in the structure's order.", "The polarisation is averaged over about 0.1 eV.", "Moments that are too large can reverse the polarisation's sign, as they do in iron."], "caution": "Some of these results are doubtful; see the notes after them.", "structure": {"cell": {"a": 5.468, "c": 7.495}, "sites": [["Sr", "4d", 0, 0.5, 0.25], ["Ni", "2a", 0, 0, 0], ["Co", "2b", 0, 0, 0.5], ["O", "4e", 0, 0, 0.2591], ["O", "8h", 0.2478, 0.2478, 0]], "relaxed_in": "r²SCAN+U (U = 2.4 eV on Ni and 2.3 eV on Co)", "starting_structure": "a calculated one from the Alexandria database"}, "values": {"magnetic_order": "ferromagnetic", "kind_of_order_is_decided_in_this_method": true, "net_moment_μB_per_formula_unit": 3.13, "magnetisation_T": 0.33, "site_moments_μB": {"Ni": 1.11, "Co": 2.35, "O1": 0.1, "O2": -0.2}, "spin_polarisation_at_fermi_level_percent": 43, "list_of_orders": [{"order": "parallel spins", "energy_meV_per_magnetic_atom": 0}, {"order": "spins opposed in half of the Co–Ni pairs at 3.75 Å and none at 3.86 Å", "energy_meV_per_magnetic_atom": 48}, {"order": "spins opposed in all of the Co–Ni pairs at 3.75 Å and none at 3.86 Å", "energy_meV_per_magnetic_atom": 81}, {"order": "spins opposed in none of the Co–Ni pairs at 3.75 Å and half at 3.86 Å", "energy_meV_per_magnetic_atom": 123}]}, "ground_state": {"method": "r²SCAN+U", "program": "dft", "energy_above_hull_meV_per_atom": 107}, "notes_on_the_results": {"notes": ["By their coarse meshes of k-points, the list's energies can be several meV off.", "The pairs that O bridges at over 140° are Co–O–Ni at 3.75 Å (180°) and 3.87 Å (180°).", "This is the lowest state found from 13 collinear starts. The list's distances and energies, per Ni or Co atom, are from rougher runs with fewer k-points, on the structure relaxed from parallel spins. With the two compared states relaxed and with the full k-points, the best other state of short period (spins opposed in all of the pairs at 3.75 Å and none at 3.86 Å) lies 77 meV per Ni or Co atom higher. An order that turns over less often, as with two layers up and two down, or unevenly, as with one spin in four, lies closer to parallel spins, at +43 meV per Ni or Co atom with the full k-points, but isn't counted as the best other state. The list leaves out further states, from +181 up.", "The electrons with a U may settle in several states, and this is the lowest that a search found in this cell.", "It isn't a half-metal: the minority spin has a gap of 0.88 eV, but the Fermi level lies 0.10 eV below it.", "The crystal comes out as a metal with its U, which suits insulators: a U favours moments, and an order of charges or orbitals that would open a gap can be missed."]}}